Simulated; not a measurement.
{"formula": "ZnVO(SeO3)2", "space_group": "P2_1/c", "property": "orbital make-up of the electronic states", "method": {"name": "r²SCAN+U (U = 1 eV on V), with Löwdin's projections of the states", "program": "our DFT code", "known_error": "In our tests on eleven compounds of Cr to Ni, VASP's U, which acts on other orbitals than our DFT code's, gave the d states 1 to 9 points more of the valence edge, in one made the lowest empty state another band's, and moved the d states' centre up by up to 0.4 eV and the anion's p down by up to 0.6 in the five where those were compared, while another choice of orbitals often changes a share by 10 to 60% of itself."}, "notes": ["Our DFT code projects the states on free atoms' orbitals, made orthogonal by Löwdin's method, and our own script averages over energy, so counts and shares are approximate.", "A shell's centre is the mean energy of the middle 80% of its filled states, over all its element's atoms, and its marks are the means around their 10% and 90% points. Its count includes its share of the bonds, so a formally empty shell has one too.", "What a shell has below the lowest energy that is counted, as in the 2s bands of N, O and F, is left out, so its count can be short.", "In our tests against measurement (in arXiv:1505.05245 and arXiv:2007.11150), r²SCAN put the d states of Zn and Cd 1.6 to 3.2 eV too high.", "Energies are from the valence-band top, and states are counted down to −12 eV, or −17 for Zn 3d. A shell may have gaps between its marks, so its centre is a mean and needn't be a level. Weight in a distant band can pull a mark far out, and the centre too.", "The U lowers the filled states of the shell that it acts on and raises the empty ones, so these figures depend on its size.", "The shares of the highest filled and the lowest empty state are means over any states that are degenerate with them. Those within 0.3 eV can differ, since a flatter band nearby can outweigh that state.", "The rest of the states lies in shells that aren't named, such as most elements' outer s, or in no orbital, as between the atoms. Most metals' empty p shells aren't projected on, so their neighbours' counts and shares take in part of that weight.", "These states are calculated without spin–orbit coupling, which would split Se 4p.", "The remaining notes are on the crystal's structure and ground state.", "r²SCAN+U can choose the wrong magnetic order, or give one to a crystal that really has none.", "A U can give moments to a compound with one d electron that really has none, as it does the metal SrVO₃, and VO₂, whose ions really pair."], "caution": "The crystal's structure or ground state is in some doubt; see the notes after the results.", "values": {"filled_shells": {"Zn 3d": {"electrons_per_atom": 9.9, "centre_eV": -5.39, "lower_mark_eV": -6.8, "upper_mark_eV": -3.5}, "V 3d": {"electrons_per_atom": 3.0, "centre_eV": -3.18, "lower_mark_eV": -6.2, "upper_mark_eV": -0.1}, "Se 4p": {"electrons_per_atom": 2.0, "centre_eV": -5.89, "lower_mark_eV": -7.5, "upper_mark_eV": -2.4}, "O 2p": {"electrons_per_atom": 4.8, "centre_eV": -3.86, "lower_mark_eV": -7.1, "upper_mark_eV": -1.9}}, "shares_within_0.3_eV_of_the_valence_band_top_percent": {"V 3d": 70, "O 2p": 25, "Se 4p": 3, "the rest": 2}, "shares_within_0.3_eV_of_the_conduction_band_bottom_percent": {"V 3d": 70, "O 2p": 21, "Se 4p": 6, "the rest": 4}, "shares_of_the_highest_filled_state_percent": {"V 3d": 68, "O 2p": 27, "Se 4p": 3, "the rest": 2}, "shares_of_the_lowest_empty_state_percent": {"V 3d": 68, "O 2p": 20, "Se 4p": 7, "the rest": 4}, "other_spins_edge_below_the_valence_band_top_eV": 0.1, "other_spins_edge_above_the_conduction_band_bottom_eV": 0.22, "top_and_bottom_have_opposite_spins": false}, "structure": {"cell": {"a": 7.444, "b": 12.549, "c": 7.749, "beta": 120.95}, "sites": [["Zn", "4e", 0.2148, 0.008, 0.0108], ["V", "4e", 0.4652, 0.7457, 0.223], ["Se", "4e", 0.0343, 0.2324, 0.1072], ["Se", "4e", 0.3402, 0.0103, 0.659], ["O", "4e", 0.0297, 0.0952, 0.0731], ["O", "4e", 0.1643, 0.7264, 0.1207], ["O", "4e", 0.185, 0.0362, 0.7499], ["O", "4e", 0.2346, 0.2353, 0.572], ["O", "4e", 0.4418, 0.5953, 0.7142], ["O", "4e", 0.4689, 0.7307, 0.0174], ["O", "4e", 0.4992, 0.5926, 0.3094]], "relaxed_in": "r²SCAN+U (U = 1 eV on V)", "starting_structure": "a measured one from the Crystallography Open Database"}, "ground_state": {"method": "r²SCAN+U", "program": "our DFT code", "energy_above_hull_meV_per_atom": 0, "magnetic_order": "ferrimagnetic", "kind_of_order_is_decided_in_this_method": false}, "notes_on_the_results": {"notes": ["The remaining notes are on the crystal's structure and ground state.", "The magnetic order is undecided, since the lowest states are too close to rank with confidence.", "The gap depends on the order: in r²SCAN+U and on the same k-points, another state, with opposed spins and no net moment, has a gap that is 0.09 eV wider.", "The electrons with a U may settle in several states, and this is the lowest that a search found in this cell."]}, "run_times": {"this_property": ["Our DFT code, r²SCAN+U single point with density of states (44 atoms, 48 k-points, 405-point k-mesh for the density of states, spin-polarised): 19 min on 16 vCPUs (AMD EPYC)."]}}